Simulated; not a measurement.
{"formula": "ZnGaAlTe2Se2", "space_group": "C2", "property": "relaxed structure and formation energy", "method": {"name": "r²SCAN+rVV10", "program": "dft"}, "notes": ["A learned potential took the relaxation's first steps, and DFT finished it. No distortion of lower symmetry was looked for, except any that an order of spins or orbitals brings, so the crystal may be unstable against one.", "The values with spin–orbit coupling rest on a further run, with no atom moved. All the others leave it out.", "The hull is built from a list of measured and predicted phases of these elements, in the same method. Most of those were relaxed by a learned potential and then loosely by DFT, which in a few left the potential's cell as it was.", "Our list of phases has no other structure of this formula, so none was compared.", "The gap in r²SCAN+rVV10 is typically 20 to 30% too narrow, by our tests.", "With spin–orbit coupling a gap in r²SCAN+rVV10 is usually too narrow, so it needn't be nearer the real one than the gap without."], "values": {"formation_energy_eV_per_atom": -0.663, "energy_above_hull_meV_per_atom": 49, "cohesive_energy_eV_per_atom": 3.36, "band_gap_eV": 1.86, "gap_is_direct": true, "least_direct_gap_eV": 1.86, "density_g_per_cm3": 5.04, "volume_Å3_per_atom": 27.1, "magnetic_order": "none", "formation_energy_with_spin_orbit_eV_per_atom": -0.657, "band_gap_with_spin_orbit_eV": 1.72, "least_direct_gap_with_spin_orbit_eV": 1.72, "dimensions_of_bonding": 3, "is_polar": true, "nearest_neighbours_Å": {"Al–Se": 2.42, "Ga–Se": 2.44, "Zn–Se": 2.49, "Ga–Te": 2.6}, "neighbours": {"Zn": "2 Se at 2.49 Å and 2 Te at 2.63 Å [ZnSe₂Te₂ tetrahedron, angles 106 to 113°]", "Ga": "2 Se at 2.44 Å and 2 Te at 2.60 Å [GaSe₂Te₂ tetrahedron, angles 106 to 118°]", "Al": "2 Se at 2.42 Å and 2 Te at 2.62 Å [AlSe₂Te₂ tetrahedron, angles 105 to 113°]", "Te": "1 Ga at 2.60 Å, 1 Al at 2.62 Å and 1 Zn at 2.63 Å", "Se": "1 Al at 2.42 Å, 1 Ga at 2.44 Å and 1 Zn at 2.49 Å"}, "shortest_distances_of_other_pairs_Å": {"Ga–Al": 3.91, "Zn–Ga": 3.95}, "lowest_mixture_of_other_formulas": [{"formula": "ZnAl2Se4", "space_group": "I-4", "share_of_atoms": 0.5, "formation_energy_eV_per_atom": -0.976, "structure_is_from": "the Materials Project"}, {"formula": "ZnGa2Te4", "space_group": "I-4", "share_of_atoms": 0.5, "formation_energy_eV_per_atom": -0.447, "structure_is_from": "the Materials Project"}], "energy_above_that_mixture_meV_per_atom": 49}, "structure": {"cell": {"a": 8.072, "b": 11.269, "c": 5.787, "beta": 133.89}, "sites": [["Zn", "2a", 0, 0, 0], ["Ga", "2b", 0, 0.7364, 0.5], ["Al", "2a", 0, 0.5026, 0], ["Te", "4c", 0.2268, 0.3609, 0.4956], ["Se", "4c", 0.2466, 0.6253, 0.0019]], "relaxed_in": "r²SCAN+rVV10", "before_relaxation": {"source": "a calculated one from the Open Quantum Materials Database", "space_group": "C2", "cell": {"a": 8.148, "b": 11.466, "c": 5.845, "beta": 133.94}, "sites": [["Zn", "2a", 0, 0, 0], ["Ga", "2b", 0, 0.7371, 0.5], ["Al", "2a", 0, 0.5027, 0], ["Te", "4c", 0.2235, 0.3608, 0.4942], ["Se", "4c", 0.248, 0.6261, 0.0062]]}}, "notes_on_the_results": {"notes": ["Through its 2 Te and 2 Se, Zn shares corners with 4 Ga and 4 Al. Through its 2 Te and 2 Se, Ga shares corners with 4 Zn and 4 Al. Through its 2 Te and 2 Se, Al shares corners with 4 Zn and 4 Ga.", "The formation energy is relative to hcp Zn, α-Ga, fcc Al, trigonal Te and trigonal Se.", "No moments survive from a start with parallel spins.", "The band gap is direct, at Γ."], "on_the_method": {"known_error": "On compounds with a large volume per atom in our tests, it missed measured formation enthalpies by 0.06 eV per atom and volumes by 1.7% on average. Its competing phases and elements may have used any of our builds. Put on one zero, their energies agreed within 0.13 meV per atom in nine of ten, but about one magnetic run in fifty ended in another state."}}, "run_times": {"relaxation_and_ground_state": ["The learned potential PET-MAD, first guess at the structure, which DFT may not use (7 atoms): 12 s on 4 vCPUs (AMD EPYC).", "r²SCAN+rVV10 single point, 3 runs (7 atoms): from 7 s (32 k-points) to 19 s (200 k-points) on 4 vCPUs (AMD EPYC), summing to 44 s.", "r²SCAN+rVV10 relaxation (7 atoms, 48 k-points, 6 steps): 26 s on 4 vCPUs (AMD EPYC).", "r²SCAN+rVV10 single point with band energies (7 atoms, 48 k-points, bands at 104 k-points): 10 s on 16 vCPUs (AMD EPYC).", "r²SCAN+rVV10 single point with band energies (7 atoms, 48 k-points, bands at 20 k-points): 12 s on 4 vCPUs (AMD EPYC).", "r²SCAN+rVV10+SOC single point with band energies, 2 runs (7 atoms, 32 k-points): 10 s (bands at 9 k-points) and 20 s (with a search for the band edges over many further k-points) on 16 vCPUs (AMD EPYC).", "Together these used 17 vCPU-minutes."]}}